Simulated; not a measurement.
{"formula": "In4SnSe7", "space_group": "Pmn2_1", "property": "orbital make-up of the electronic states", "method": {"name": "r²SCAN+rVV10, with Löwdin's projections of the states", "program": "our DFT code", "known_error": "In our tests on 61 crystals, our DFT code and VASP agreed within 0.05 eV on a centre and 1 point on a share nine times in ten, but another choice of orbitals often changes a share by 10 to 60% of itself, and typically moves a centre by 0.1 eV, or by 0.3 for an early metal's d and 0.7 for a metal's p."}, "notes": ["Our DFT code projects the states on free atoms' orbitals, made orthogonal by Löwdin's method, and our own script averages over energy, so counts and shares are approximate.", "A shell's centre is the mean energy of the middle 80% of its filled states, over all its element's atoms, and its marks are the means around their 10% and 90% points. Its count includes its share of the bonds, so a formally empty shell has one too.", "Energies are from the valence-band top, and states are counted down to −17 eV. A shell may have gaps between its marks, so its centre is a mean and needn't be a level. Weight in a distant band can pull a mark far out, and the centre too.", "The shares of the highest filled and the lowest empty state are means over any states that are degenerate with them. Those within 0.3 eV can differ, since a flatter band nearby can outweigh that state.", "The rest of the states lies in shells that aren't named, such as most elements' outer s, or in no orbital, as between the atoms.", "These states are calculated without spin–orbit coupling, which would split In 5p, Se 4p and Sn 5p.", "The remaining notes are on the crystal's structure and ground state.", "The gap in r²SCAN+rVV10 is typically 20 to 30% too narrow, by our tests."], "caution": "The crystal's structure or ground state is in some doubt; see the notes after the results.", "structure": {"cell": {"a": 16.067, "b": 6.985, "c": 6.542}, "sites": [["In", "4b", 0.1227, 0.1564, 0], ["In", "4b", 0.2462, 0.6766, 0.0014], ["Sn", "2a", 0, 0.4536, 0.5313], ["Se", "2a", 0, 0.3805, 0.106], ["Se", "4b", 0.1124, 0.1615, 0.5961], ["Se", "4b", 0.1123, 0.8178, 0.1345], ["Se", "4b", 0.2341, 0.6858, 0.5988]], "relaxed_in": "r²SCAN+rVV10", "starting_structure": "a calculated one from the Alexandria database"}, "values": {"filled_shells": {"In 5s": {"electrons_per_atom": 1.0, "centre_eV": -5.98, "lower_mark_eV": -12.5, "upper_mark_eV": -3.7}, "In 5p": {"electrons_per_atom": 1.6, "centre_eV": null, "lower_mark_eV": null, "upper_mark_eV": -1.5}, "Sn 5s": {"electrons_per_atom": 1.9, "centre_eV": -5.48, "lower_mark_eV": -7.8, "upper_mark_eV": -0.9}, "Sn 5p": {"electrons_per_atom": 1.7, "centre_eV": null, "lower_mark_eV": null, "upper_mark_eV": -0.7}, "Se 4p": {"electrons_per_atom": 4.5, "centre_eV": -2.3, "lower_mark_eV": -5.2, "upper_mark_eV": -0.6}}, "shares_within_0.3_eV_of_the_valence_band_top_percent": {"Se 4p": 92, "In 5p": 3, "Sn 5p": 1, "Sn 5s": 1, "the rest": 3}, "shares_within_0.3_eV_of_the_conduction_band_bottom_percent": {"Se 4p": 35, "In 5s": 33, "Sn 5p": 14, "In 5p": 6, "Sn 5s": 1, "the rest": 11}, "shares_of_the_highest_filled_state_percent": {"Se 4p": 97, "In 5p": 1, "the rest": 2}, "shares_of_the_lowest_empty_state_percent": {"In 5s": 42, "Se 4p": 41, "Sn 5p": 4, "Sn 5s": 2, "In 5p": 1, "the rest": 11}}, "ground_state": {"method": "r²SCAN+rVV10", "program": "our DFT code", "energy_above_hull_meV_per_atom": 32, "magnetic_order": "none"}, "notes_on_the_results": {"notes": ["Part of In 5p lies far down, among the s bands, which pull its lower mark down to −12.8 eV, and can pull its centre too, which comes out at −5.16 eV, so neither is given as a value.", "Part of Sn 5p lies far down, among the s bands, which pull its lower mark down to −9.9 eV, and can pull its centre too, which comes out at −2.71 eV, so neither is given as a value.", "The remaining notes are on the crystal's structure and ground state.", "Another structure of this formula, one built by analogy with a form of Ga₄SnSe₇, in space group Pc, lies 10 meV per atom below the crystal."]}, "run_times": {"this_property": ["Our DFT code, r²SCAN+rVV10 single point with density of states (24 atoms, 48 k-points, 288-point k-mesh for the density of states): 2.7 min on 16 vCPUs (AMD EPYC)."]}}